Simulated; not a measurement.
{"formula": "YFe4Si", "space_group": "Cmmm", "property": "magnetocrystalline anisotropy and orbital moments", "method": {"name": "r²SCAN with spin–orbit coupling, in the projected form, by second variation, summed by tetrahedra, without the spins' canting", "program": "dft", "known_error": "On 20 ferromagnetic metals in our tests, given their measured structures and orders, it had the measured easy direction for 16 and the anisotropy constant within a factor of two for 10, but another order can reverse its sign. r²SCAN has no unique form for spins that can tilt. On 60 random magnets with small cells, in the DFT code but with smearing, older PAW data and coarser k-meshes, the spin–orbit part in its multicollinear form, which we trust less, differed from the projected form's by a median of 21%, and had the other sign for 6."}, "notes": ["In the calculated order, spins are parallel out to 2.89 Å, and opposed in all of the Fe2–Fe2 pairs at 2.95 Å and in none of the Fe1–Fe1 pairs at 3.98 Å. An element's sites are numbered as they come in the structure. The real crystal's pattern can be another.", "The anisotropy is for 0 K, and includes the dipolar energy. We haven't tested the orbital moments against measurements.", "The remaining notes are on the crystal's structure and ground state.", "r²SCAN puts the magnetic metals Cr, Fe and Co too low in energy beside many of their compounds, so one that has been made can seem unstable, most of all where that element is among its competing phases.", "r²SCAN can give a metal moments that are too large, or that the real one lacks, and can choose the wrong order."], "structure": {"cell": {"a": 5.047, "b": 8.717, "c": 3.978}, "sites": [["Y", "2a", 0, 0, 0], ["Fe", "4f", 0.25, 0.25, 0.5], ["Fe", "4i", 0, 0.3308, 0], ["Si", "2c", 0.5, 0, 0.5]], "relaxed_in": "r²SCAN", "starting_structure": "a guess, made by putting other elements into another crystal's structure, and relaxing or resizing it with learned potentials"}, "values": {"anisotropy_constant_MJ_per_m3": 0.7, "anisotropy_energy_meV_per_magnetic_atom": 0.096, "easy_axis": "b", "hard_axis": "c", "direction_is_clear_of_the_k_point_error": true, "orbital_moments_μB": {"spins along b": {"Fe1": 0.052, "Fe2": 0.05}, "spins along a": {"Fe1": 0.045, "Fe2": 0.045}}}, "ground_state": {"method": "r²SCAN", "program": "dft", "energy_above_hull_meV_per_atom": 57, "magnetic_order": "antiferromagnetic"}, "notes_on_the_results": {"notes": ["Spin–orbit coupling is added to the collinear state by second variation. In r²SCAN the spin moments within atomic spheres are Fe1 ±2.60, Fe2 ±2.57 μB.", "The easiest direction is b. Spins along a cost 0.096 meV per magnetic atom more, and along c, the hardest, 0.218. The barrier between the first two is K = 0.70 MJ/m³, to within about 0.01 from the k-points and how they are summed.", "In meV per magnetic atom, the energy along a less that along b is made of +0.242 from spin–orbit coupling in second variation with smearing, −0.001 from removing the smearing and −0.145 from the dipolar fields between the atoms (without a sample's shape). Half the change in each element's spin–orbit energy is Y +0.005, Fe +0.233, Si +0.001. That splits what two elements cause together equally between them, and would add up to the first part if second order were exact.", "Orbital moments are means over a site's atoms, projected on orthogonalised (Löwdin) atomic orbitals, in second variation, and positive where parallel to the atom's spin.", "The dipolar part is summed over the spin density of the run without spin–orbit coupling. It leaves out each atom's field on itself, taking an atom to be all the points that lie nearest to it. With touching spheres as the atoms, it would be −0.144 meV per magnetic atom, in place of −0.145.", "In its projected form, r²SCAN sees the spin density only along the direction that is being tested, so a tilt of the spins away from that direction has no exchange field. Symmetry lets the spins cant when they lie along some of these directions. The projected form leaves out the energy of that canting, which can exceed the whole anisotropy, and reverse its sign.", "The finest k-mesh has 2,048 points. The directions' energies are summed on it by tetrahedra, which have no smearing but converge more slowly with the k-mesh. The density, the spin and orbital moments and the elements' shares have a Gaussian smearing of 0.1 eV. The PAW data and the cutoff, of 561 eV, are the defaults of the DFT code."]}, "run_times": {"this_property": ["r²SCAN single point (12 atoms, 256 k-points, spin-polarised): 24 s on 8 vCPUs (Intel Xeon).", "NumPy and SciPy, dipolar sum over the spin density: 5 s on 8 vCPUs (Intel Xeon).", "r²SCAN single point with force-theorem magnetic anisotropy, continued from the converged state (12 atoms, 256 k-points, 2,048-point k-mesh for the non-self-consistent bands, spin-polarised): 4.0 min on 8 vCPUs (Intel Xeon).", "Together these used 36 vCPU-minutes."]}}